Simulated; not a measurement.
{"formula": "TiFe3", "space_group": "Cmcm", "property": "orbital make-up of the electronic states", "method": {"name": "r²SCAN, with Löwdin's projections of the states", "program": "our DFT code", "known_error": "In our tests on 61 crystals, our DFT code and VASP agreed within 0.05 eV on a centre and 1 point on a share nine times in ten, but another choice of orbitals often changes a share by 10 to 60% of itself, and typically moves a centre by 0.1 eV, or by 0.3 for an early metal's d and 0.7 for a metal's p."}, "notes": ["Our DFT code projects the states on free atoms' orbitals, made orthogonal by Löwdin's method, and our own script averages over energy, so counts and shares are approximate.", "A shell's centre is the mean energy of the middle 80% of its filled states, over all its element's atoms, and its marks are the means around their 10% and 90% points. Its count includes its share of the bonds, so a formally empty shell has one too.", "Energies are from the Fermi level, and states are counted down to −12 eV, or −17 for Ti 3d. A shell may have gaps between its marks, so its centre is a mean and needn't be a level. Weight in a distant band can pull a mark far out, and the centre too.", "Densities of states are of both spins, and are converged to about 5%, except beside narrow peaks and in dips. Those at the Fermi level are averaged over about 0.1 eV, so beside a steep edge they take in its tail.", "The rest of the states lies in shells that aren't named, such as most elements' outer s, or in no orbital, as between the atoms. Most metals' empty p shells aren't projected on, so their neighbours' counts and shares take in part of that weight.", "The remaining notes are on the crystal's structure and ground state.", "r²SCAN puts the magnetic metals Cr, Fe and Co too low in energy beside many of their compounds, so one that has been made can seem unstable, most of all where that element is among its competing phases.", "r²SCAN can give a metal moments that are too large, or that the real one lacks, and can choose the wrong order."], "caution": "The crystal's structure or ground state is in some doubt; see the notes after the results.", "values": {"filled_shells": {"Ti 3d": {"electrons_per_atom": 3.0, "centre_eV": -2.08, "lower_mark_eV": -4.0, "upper_mark_eV": -0.5}, "Fe 3d": {"electrons_per_atom": 6.8, "centre_eV": -2.27, "lower_mark_eV": -4.1, "upper_mark_eV": -0.7}}, "states_at_the_fermi_level_per_eV_per_atom": 0.62, "mean_states_per_eV_per_atom_in_ranges_from_the_fermi_level": {"−1.5 to 0 eV": 1.34, "−0.3 to 0 eV": 0.81, "0 to 0.3 eV": 0.49, "0 to 1.5 eV": 0.58}, "shares_at_the_fermi_level_percent": {"Fe 3d": 65, "Ti 3d": 17, "the rest": 19}, "states_at_the_fermi_level_per_eV_per_atom_of_its_element": {"Ti 3d": 0.41, "Fe 3d": 0.54}}, "structure": {"cell": {"a": 5.72, "b": 8.315, "c": 4.204}, "sites": [["Ti", "4c", 0, 0.1316, 0.25], ["Fe", "4c", 0, 0.6261, 0.25], ["Fe", "8g", 0.2445, 0.3795, 0.25]], "relaxed_in": "r²SCAN", "starting_structure": "a calculated one from the Alexandria database"}, "ground_state": {"method": "r²SCAN", "program": "our DFT code", "energy_above_hull_meV_per_atom": 52, "magnetic_order": "ferrimagnetic"}, "notes_on_the_results": {"notes": ["Within 1.5 eV of the Fermi level the density of states, per eV and atom and averaged over about 0.1 eV, is highest (2.16) at the lower end of that range. Within 1.5 eV of the Fermi level it is lowest (0.41) at +0.30 eV.", "The remaining notes are on the crystal's structure and ground state.", "Another structure of this formula, one from OQMD in space group Fm-3m, lies 5 meV per atom below the crystal."]}, "run_times": {"this_property": ["Our DFT code, r²SCAN single point with density of states (8 atoms, 576 k-points, 3,136-point k-mesh for the density of states, spin-polarised): 48 s on 16 vCPUs (AMD EPYC)."]}}